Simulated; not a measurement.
{"formula": "Hg2OsCl8", "space_group": "C2/m", "property": "relaxed structure and formation energy", "method": {"name": "r²SCAN+rVV10", "program": "dft", "known_error": "On crystals of molecules or chains in our tests, it missed measured formation enthalpies by 0.07 eV per atom and volumes by 3% on average. Its competing phases and elements may have used any of our builds. Put on one zero, their energies agreed within 0.13 meV per atom in nine of ten, but about one magnetic run in fifty ended in another state."}, "notes": ["The values with spin–orbit coupling rest on a further run, with no atom moved and the spins started along c. All the others leave it out.", "The hull is built from a list of measured and predicted phases of these elements, in the same method. Most of those were relaxed by a learned potential and then loosely by DFT, which in a few left the potential's cell as it was.", "In our tests the cohesive energies of 22 transition metals missed by 0.4 eV per atom on average, and a compound carries its elements' errors in proportion.", "A label such as Cl1 counts that element's sites, in the structure's order.", "The formation energy is relative to solid Hg, hcp Os and Cl₂ molecules.", "Our list of phases has no other structure of this formula, so none was compared.", "Its gap is called direct or indirect in the zone of the magnetic cell, which is twice as large as the crystal's primitive cell and folds its bands.", "Without a U, the gap in r²SCAN+rVV10 of a compound with moments on an open d shell can be several times too narrow.", "With spin–orbit coupling a gap in r²SCAN+rVV10 is usually too narrow, so it needn't be nearer the real one than the gap without.", "The magnetic orders were compared without spin–orbit coupling, which is strong on Os, and can change which is lowest.", "r²SCAN+rVV10 can choose the wrong magnetic order, or give one to a crystal that really has none."], "caution": "Some of these results are doubtful; see the notes after them.", "values": {"formation_energy_eV_per_atom": -0.718, "energy_above_hull_meV_per_atom": 50, "cohesive_energy_eV_per_atom": 2.59, "band_gap_eV": 1.27, "gap_is_direct": false, "least_direct_gap_eV": 1.3, "density_g_per_cm3": 4.91, "volume_Å3_per_atom": 26.92, "magnetic_order": "antiferromagnetic", "kind_of_order_is_decided_in_this_method": true, "net_moment_μB_per_formula_unit": 0.0, "formation_energy_with_spin_orbit_eV_per_atom": -0.714, "band_gap_with_spin_orbit_eV": 0.96, "dimensions_of_bonding": 1, "is_polar": false, "nearest_neighbours_Å": {"Os–Cl": 2.28, "Hg–Cl": 2.39}, "neighbours": {"Hg": "4 Cl (1 at 2.39, 2 at 2.60 and 1 at 2.74 Å) [HgCl₄, with angles of 76, 90, 92 and 142°]", "Os": "6 Cl (2 at 2.28 and 4 at 2.35 Å) [OsCl₆ octahedron, angles 86 to 94°]", "Cl1": "1 Os at 2.28 Å", "Cl2": "2 Hg at 2.39 and 2.74 Å (90° apart)", "Cl3": "1 Os at 2.35 Å and 1 Hg at 2.60 Å (Os–Cl–Hg 99°)"}, "shortest_distances_of_other_pairs_Å": {"Hg–Hg": 3.64, "Hg–Os": 3.76}, "lowest_mixture_of_other_formulas": [{"formula": "HgCl2", "space_group": "Pnma", "share_of_atoms": 0.545, "formation_energy_eV_per_atom": -0.845, "structure_is_from": "the Materials Project"}, {"formula": "OsCl4", "space_group": "Cmmm", "share_of_atoms": 0.455, "formation_energy_eV_per_atom": -0.676, "structure_is_from": "the Materials Project"}], "energy_above_that_mixture_meV_per_atom": 50}, "structure": {"cell": {"a": 11.342, "b": 8.893, "c": 6.574, "beta": 116.73}, "sites": [["Hg", "4i", 0.3386, 0, 0.4965], ["Os", "2a", 0, 0, 0], ["Cl", "4i", 0.1108, 0, 0.7847], ["Cl", "4i", 0.5557, 0, 0.8059], ["Cl", "8j", 0.1486, 0.1796, 0.2418]], "relaxed_in": "r²SCAN+rVV10", "before_relaxation": {"source": "a calculated one from the Alexandria database", "space_group": "C2/m", "cell": {"a": 10.857, "b": 10.477, "c": 7.184, "beta": 108.47}, "sites": [["Hg", "4i", 0.3202, 0, 0.4037], ["Os", "2a", 0, 0, 0], ["Cl", "4i", 0.1066, 0, 0.7721], ["Cl", "4i", 0.4708, 0, 0.7368], ["Cl", "8j", 0.1462, 0.1551, 0.1841]]}}, "notes_on_the_results": {"notes": ["DFT reaches this structure both by itself and after a learned potential has taken the relaxation's first steps. No distortion of lower symmetry was looked for, except any that an order of spins or orbitals brings, so the crystal may be unstable against one.", "The crystal's relaxation moved far from the starting structure.", "Through its 4 Cl, Hg shares edges with 1 Hg and 1 Os. Through its 6 Cl, Os shares edges with 2 Hg.", "The strongest bonds, judged by their lengths, form chains, and the shortest contact between those is Hg–Cl at 3.30 Å.", "By the formula's charges, its Os has four 5d electrons, and in an octahedron spin–orbit coupling usually leaves such an ion with no moment (J = 0). So the real crystal may well have no moments on Os, and no order of them. In our tests K₂OsBr₆ and Ba₂YIrO₆ kept their moments even with the coupling, though both are really non-magnetic (Warzanowski et al., doi:10.1103/PhysRevB.108.125120, 2023; and Hammerath et al., arXiv:1707.06027, 2017)."]}, "run_times": {"relaxation_and_ground_state": ["The learned potential PET-MAD, first guess at the structure, which DFT may not use (11 atoms): 15 s on 4 vCPUs (Intel Xeon).", "r²SCAN+rVV10 single point, 8 runs (11 atoms): from 7 s (24 k-points, light settings) to 19 s (30 k-points, spin-polarised, light settings) on 4 vCPUs (Intel Xeon), summing to 2.0 min.", "r²SCAN+rVV10 single point, 11 runs (spin-polarised, light settings): from 4 s (22 atoms, 15 k-points) to 21 s (22 atoms, 27 k-points) on 16 vCPUs, summing to 1.8 min.", "r²SCAN+rVV10 relaxation, 7 runs (spin-polarised): from 9 s (11 atoms, 36 k-points, 2 steps) to 57 s (11 atoms, 36 k-points, 14 steps) on 16 vCPUs (Intel Xeon), summing to 2.8 min.", "r²SCAN+rVV10 single point with band energies, 3 runs (22 atoms, spin-polarised): from 10 s (15 k-points, bands at 11 k-points) to 44 s (72 k-points, bands at 42 k-points) on 16 vCPUs, summing to 92 s.", "r²SCAN+rVV10+SOC single point with band energies, 2 runs (22 atoms, 15 k-points): 43 s (bands at 11 k-points) and 71 s (with a search for the band edges over many further k-points) on 16 vCPUs (Intel Xeon).", "Together these used 2.3 vCPU-hours."]}}